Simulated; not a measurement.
{"formula": "Rb2Zn(SeO3)2", "space_group": "R-3m", "property": "refractive index and optical absorption", "method": {"name": "r²SCAN by independent particles, moved to HSE06's gap, without excitons, local fields, phonons or spin–orbit coupling", "program": "dft", "known_error": "In our tests on 54 crystals with direct gaps over 1.2 eV, it missed the refractive index measured below the gap by 3% on average, while Abbe numbers were about a quarter too high, and absorption near the edge was often only half the measured."}, "notes": ["Local fields, which are strong in a molecule or a molecular ion, would lower the index most along its bonds, and can halve the birefringence.", "The remaining notes are on the crystal's structure and ground state.", "The gap in r²SCAN is typically 20 to 30% too narrow, by our tests."], "structure": {"cell": {"a": 5.572, "c": 19.463}, "sites": [["Rb", "6c", 0, 0, 0.1952], ["Zn", "3a", 0, 0, 0], ["Se", "6c", 0, 0, 0.3663], ["O", "18h", 0.16, 0.84, 0.5967]], "relaxed_in": "r²SCAN", "starting_structure": "a calculated one, made by putting other elements into a structure from the Materials Project or the Crystallography Open Database and relaxing it with the learned potential PET-OMat"}, "values": {"refractive_index_at_long_wavelengths": 1.79, "electronic_permittivity": 3.19, "refractive_index_at_589_nm": 1.81, "refractive_index_at_589_nm_by_polarisation": {"across c": 1.86, "along c": 1.71}, "birefringence_at_long_wavelengths": 0.144, "birefringence_at_589_nm": 0.155, "abbe_number": 44, "onset_of_direct_absorption_at_1_per_μm_eV": 6.14, "onset_above_band_gap_eV": 0.25, "onset_of_direct_absorption_at_10_per_μm_eV": 6.24, "direct_absorption_at_589_nm_per_μm": 0, "efficiency_of_an_ideal_solar_cell_0.5_μm_thick_by_direct_absorption_percent": 0.0}, "ground_state": {"method": "r²SCAN", "program": "dft", "energy_above_hull_meV_per_atom": 0, "magnetic_order": "none"}, "notes_on_the_results": {"notes": ["Every transition is moved up by 1.10 eV, which makes the least direct gap 6.07 eV, as in HSE06. The band gap in HSE06 is 5.88 eV, and without phonons nothing is absorbed between the two.", "The transition across r²SCAN's least direct gap, at Γ, is forbidden or nearly so: its Kane energy 2|p|²/m is under 0.01 eV. The first transition at that point whose mean Kane energy is 1 eV or more lies 0.78 eV higher.", "Some polarisation reaches 1 per μm at 6.13 eV, and at 6.22 eV all of them do, a spread of 0.09 eV. By axis, it is first reached at 6.13 eV across c and 6.22 eV along c.", "Up to 13 eV, the mean ε₂, smoothed by 0.1 eV, has 5 peaks, of which the lowest in energy and the most prominent are 4.1 at 6.9 eV, 3.8 at 8.9 eV, 3.0 at 10.7 eV and 3.3 at 11.9 eV.", "The onsets share the error of HSE06's gap. In our tests on crystals other than halides to which it gave 4 to 6 eV, HSE06 missed 14 measured band gaps by 0.4 eV on average, nearly always too narrow, and 28 edges of absorption by as much, either way."]}, "run_times": {"this_property": ["HSE06 single point with band energies (11 atoms, 36 k-points, bands at 4 k-points): 18 s on 16 vCPUs (Intel Xeon).", "r²SCAN single point with independent-particle optics (11 atoms, 108 k-points, 86 bands, k·p interpolation between the k-points): 35 s on 4 vCPUs (Intel Xeon).", "r²SCAN single point with independent-particle optics (11 atoms, 108 k-points, 1 k-point for the optics, 23 empty bands): 12 s on 4 vCPUs (Intel Xeon).", "Together these used 7.9 vCPU-minutes."]}}